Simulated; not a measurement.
{"material": "monolayer PtSe₂ on Pd(100)", "family": "contacts to monolayer semiconductors", "design": {"channel": "PtSe2", "contact": "Pd", "face": "(100)"}, "system": "monolayer PtSe₂ on Pd(100)", "channel": "PtSe₂", "contact": "Pd", "contact_structure": "fcc", "contact_face": "(100)", "method": "One unstrained sheet on a slab of the contact, relaxed in r²SCAN+rVV10 by our DFT code, with 0.1 eV of Gaussian smearing, from a structure that the learned potential PET-MAD had chosen and relaxed. The free sheet's HSE06 band edges, with spin–orbit shifts from r²SCAN in VASP, are placed by the electrostatic potential at the sheet's innermost atoms. The values are the cells' weighted mean.", "check_against_measurements": {"summary": "Against published spectra of 18 monolayers on clean conductors (such as those of Bruix et al.), hole barriers were 0.20 eV off (root mean square, and 0.64 at worst), and the change from one channel to another 0.13 eV off, while three monolayer transistors' electron barriers (Xing et al. and Liu et al.) were 0.16 to 0.63 eV under the calculated ones. The change from one contact to another is much less sure: in those spectra it was 0.23 eV off, no better than predicting no change (0.20), and in devices, mostly of thicker flakes that were calculated as one sheet, it was 0.34 eV off against 0.42, a gain that rests on one laboratory's series, with only 5 of 14 large calculated changes measured at half their size or more. One more measured contact gave no result, as its relaxation didn't settle. A later comparison, with one spectrum each of MoSSe, WSSe, PtTe₂, phosphorene, arsenene and PbI₂ (such as that of Sakano et al.), was worse: their hole barriers were 0.38 eV off (0.73 for phosphorene), and a change of channel 0.41 eV, against 0.73 for predicting none. Beyond those, only the dichalcogenides of Mo and W, PtSe₂, InSe and GaSe were compared. The other properties, the metallic compounds and most of the other contacts weren't.", "properties": {"electron barrier": {"bar": "missed, with an error of 0.23 eV in a change of contact in spectra, against 0.20 for predicting no change, though it met the bar in devices and, over all the spectra, for a change of channel", "least_change_taken_as_resolved": "0.45 eV"}, "hole barrier": {"bar": "missed, with an error of 0.23 eV in a change of contact in spectra, against 0.20 for predicting no change, though it met the bar in devices and, over all the spectra, for a change of channel", "least_change_taken_as_resolved": "0.45 eV"}}, "failed": {"a barrier's change between two contacts, against spectra": "an error in a change of 0.23 eV, against a bar of 0.40 and 0.20 for predicting no change, though it beat that against devices"}}, "limits": "This is an ideal, clean and static contact to an undoped sheet, unlike a metal that is evaporated straight onto one. The free sheet's edges are moved rigidly, which leaves out the contact's screening of the gap and the mixing of their states. Barriers read from transistors can be far lower. Only pure Fe, Co and Ni have spin, and no charge density wave is looked for, though a contact's free top layer can relax into one. The sheet can shift one thin slab's work function by up to about 0.3 eV.", "caution": "Some of these results are doubtful; see the notes after them.", "definitions": "The electron barrier is the sheet's conduction edge less the Fermi level, and the hole barrier the Fermi level less its valence edge. The spacing is between the two facing planes of atoms. The work of separation parts the two without letting either relax.", "free_sheet": {"structure": "1T", "lattice_A": [3.684, 3.684], "ionisation_energy_eV": 5.874, "electron_affinity_eV": 4.133}, "values": {"electron_barrier_eV": 1.111, "hole_barrier_eV": 0.63, "work_function_of_slab_underside_eV": 5.166, "vacuum_level_change_on_adding_sheet_eV": -0.077, "rigid_work_of_separation_J_per_m2": 1.827, "spacing_between_outer_planes_A": 2.146}, "cells": [{"contact_thickness": "5 planes", "contact_strains": [0.0422, -0.0413], "area_A2": 105.81, "weight": 0.5, "values": {"electron_barrier_eV": 1.107, "hole_barrier_eV": 0.634, "work_function_of_slab_underside_eV": 5.161, "vacuum_level_change_on_adding_sheet_eV": -0.076, "rigid_work_of_separation_J_per_m2": 1.815, "spacing_between_outer_planes_A": 2.148}, "largest_force_eV_per_A": 0.011, "structure_from_learned_potential": {"cell_A": [[0.0, 6.382, 0.0], [-16.58, -3.191, 0.0], [0.0, 0.0, 26.906]], "symbols": ["Pt", "Se", "Se", "Pt", "Se", "Se", "Pt", "Se", "Se", "Pt", "Se", "Se", "Pt", "Se", "Se", "Pt", "Se", "Se", "Pt", "Se", "Se", "Pt", "Se", "Se", "Pt", "Se", "Se", "Pd", "Pd", "Pd", "Pd", "Pd", "Pd", "Pd", "Pd", "Pd", "Pd", "Pd", "Pd", "Pd", "Pd", "Pd", "Pd", "Pd", "Pd", "Pd", "Pd", "Pd", "Pd", "Pd", "Pd", "Pd", "Pd", "Pd", "Pd", "Pd", "Pd", "Pd", "Pd", "Pd", "Pd", "Pd", "Pd", "Pd", "Pd", "Pd", "Pd", "Pd", "Pd", "Pd", "Pd", "Pd", "Pd", "Pd", "Pd", "Pd", "Pd", "Pd", "Pd", "Pd", "Pd", "Pd", "Pd", "Pd", "Pd", "Pd", "Pd", "Pd", "Pd", "Pd", "Pd", "Pd", "Pd", "Pd", "Pd", "Pd", "Pd"], "positions_A": [[-27.255, 1.775, 18.535], [-27.286, 3.914, 19.872], [-25.447, 2.814, 17.115], [-23.593, 1.764, 18.525], [-23.585, 3.87, 19.903], [-21.818, 2.829, 17.139], [-25.413, 4.949, 18.545], [-25.422, 7.089, 19.906], [-23.603, 5.996, 17.209], [-19.909, 1.716, 18.331], [-19.839, 3.847, 19.696], [-18.048, 2.775, 16.914], [-21.758, 4.927, 18.495], [-21.692, 7.07, 19.808], [-20.049, 5.94, 16.919], [-16.215, 1.72, 18.263], [-16.225, 3.86, 19.587], [-14.306, 2.809, 16.904], [-18.081, 4.919, 18.248], [-18.053, 7.023, 19.598], [-16.189, 5.999, 16.896], [-12.521, 1.783, 18.43], [-12.583, 3.896, 19.79], [-10.637, 2.861, 17.196], [-14.351, 4.93, 18.318], [-14.41, 7.068, 19.67], [-12.441, 6.026, 17.132], [-2.41, 5.0, 14.866], [-1.192, 2.506, 14.924], [-0.0, -0.005, 14.884], [-4.755, 3.648, 14.89], [-3.563, 1.135, 14.885], [-7.118, 2.287, 14.872], [-5.946, -0.223, 14.856], [-10.638, 3.416, 14.872], [-9.463, 0.909, 14.95], [-8.288, -1.59, 14.934], [-13.001, 2.048, 14.897], [-11.807, -0.461, 14.845], [-15.366, 0.706, 14.848], [-14.214, -1.821, 14.948], [-1.776, 0.57, 12.895], [-0.592, 4.444, 12.895], [-15.988, -1.254, 12.895], [-4.145, -0.798, 12.895], [-2.961, 3.077, 12.895], [-6.514, 4.216, 12.895], [-5.329, 1.709, 12.895], [-10.066, -1.026, 12.895], [-8.882, 2.849, 12.895], [-7.698, 0.342, 12.895], [-12.435, 3.988, 12.895], [-11.251, 1.482, 12.895], [-14.804, 2.621, 12.895], [-13.619, 0.114, 12.895], [-1.184, 2.507, 10.92], [0.0, 0.0, 10.92], [-15.396, 0.684, 10.92], [-3.553, 1.14, 10.92], [-2.369, 5.014, 10.92], [-5.921, -0.228, 10.92], [-4.737, 3.647, 10.92], [-9.474, 0.912, 10.92], [-8.29, -1.595, 10.92], [-7.106, 2.279, 10.92], [-11.843, -0.456, 10.92], [-10.659, 3.419, 10.92], [-14.211, -1.823, 10.92], [-13.027, 2.051, 10.92], [-0.592, 4.444, 8.949], [-15.988, -1.254, 8.949], [-14.804, 2.621, 8.949], [-2.961, 3.077, 8.949], [-1.776, 0.57, 8.949], [-5.329, 1.709, 8.949], [-4.145, -0.798, 8.949], [-8.882, 2.849, 8.949], [-7.698, 0.342, 8.949], [-6.514, 4.216, 8.949], [-11.251, 1.482, 8.949], [-10.066, -1.026, 8.949], [-13.619, 0.114, 8.949], [-12.435, 3.988, 8.949], [0.0, 0.0, 7.0], [-15.396, 0.684, 7.0], [-14.211, -1.823, 7.0], [-2.369, 5.014, 7.0], [-1.184, 2.507, 7.0], [-4.737, 3.647, 7.0], [-3.553, 1.14, 7.0], [-8.29, -1.595, 7.0], [-7.106, 2.279, 7.0], [-5.921, -0.228, 7.0], [-10.659, 3.419, 7.0], [-9.474, 0.912, 7.0], [-13.027, 2.051, 7.0], [-11.843, -0.456, 7.0]]}, "structure_after_dft": {"cell_A": [[0.0, 6.382, 0.0], [-16.58, -3.191, 0.0], [0.0, 0.0, 26.906]], "symbols": ["Pt", "Se", "Se", "Pt", "Se", "Se", "Pt", "Se", "Se", "Pt", "Se", "Se", "Pt", "Se", "Se", "Pt", "Se", "Se", "Pt", "Se", "Se", "Pt", "Se", "Se", "Pt", "Se", "Se", "Pd", "Pd", "Pd", "Pd", "Pd", "Pd", "Pd", "Pd", "Pd", "Pd", "Pd", "Pd", "Pd", "Pd", "Pd", "Pd", "Pd", "Pd", "Pd", "Pd", "Pd", "Pd", "Pd", "Pd", "Pd", "Pd", "Pd", "Pd", "Pd", "Pd", "Pd", "Pd", "Pd", "Pd", "Pd", "Pd", "Pd", "Pd", "Pd", "Pd", "Pd", "Pd", "Pd", "Pd", "Pd", "Pd", "Pd", "Pd", "Pd", "Pd", "Pd", "Pd", "Pd", "Pd", "Pd", "Pd", "Pd", "Pd", "Pd", "Pd", "Pd", "Pd", "Pd", "Pd", "Pd", "Pd", "Pd", "Pd", "Pd", "Pd"], "positions_A": [[-27.269, 1.771, 18.471], [-27.294, 3.91, 19.792], [-25.447, 2.822, 17.076], [-23.588, 1.778, 18.466], [-23.579, 3.886, 19.818], [-21.786, 2.837, 17.102], [-25.418, 4.957, 18.489], [-25.425, 7.104, 19.822], [-23.6, 6.018, 17.164], [-19.9, 1.735, 18.323], [-19.849, 3.868, 19.661], [-18.051, 2.797, 16.915], [-21.753, 4.946, 18.438], [-21.698, 7.082, 19.746], [-20.018, 5.966, 16.902], [-16.231, 1.734, 18.273], [-16.23, 3.871, 19.578], [-14.352, 2.809, 16.88], [-18.078, 4.936, 18.256], [-18.058, 7.038, 19.592], [-16.211, 6.015, 16.899], [-12.538, 1.776, 18.384], [-12.59, 3.891, 19.719], [-10.648, 2.845, 17.15], [-14.375, 4.934, 18.295], [-14.415, 7.07, 19.635], [-12.472, 6.022, 17.096], [-2.393, 5.01, 14.856], [-1.185, 2.504, 14.91], [0.006, -0.006, 14.879], [-4.744, 3.656, 14.884], [-3.558, 1.15, 14.882], [-7.119, 2.277, 14.844], [-5.947, -0.218, 14.837], [-10.652, 3.422, 14.839], [-9.475, 0.903, 14.92], [-8.29, -1.593, 14.911], [-13.009, 2.032, 14.882], [-11.816, -0.477, 14.821], [-15.376, 0.703, 14.84], [-14.213, -1.827, 14.913], [-1.776, 0.57, 12.879], [-0.592, 4.444, 12.879], [-15.988, -1.254, 12.879], [-4.145, -0.798, 12.879], [-2.961, 3.077, 12.879], [-6.514, 4.216, 12.879], [-5.329, 1.709, 12.879], [-10.066, -1.026, 12.879], [-8.882, 2.849, 12.879], [-7.698, 0.342, 12.879], [-12.435, 3.988, 12.879], [-11.251, 1.482, 12.879], [-14.804, 2.621, 12.879], [-13.619, 0.114, 12.879], [-1.184, 2.507, 10.924], [0.0, 0.0, 10.924], [-15.396, 0.684, 10.924], [-3.553, 1.14, 10.924], [-2.369, 5.014, 10.924], [-5.921, -0.228, 10.924], [-4.737, 3.647, 10.924], [-9.474, 0.912, 10.924], [-8.29, -1.595, 10.924], [-7.106, 2.279, 10.924], [-11.843, -0.456, 10.924], [-10.659, 3.419, 10.924], [-14.211, -1.823, 10.924], [-13.027, 2.051, 10.924], [-0.592, 4.444, 8.986], [-15.988, -1.254, 8.986], [-14.804, 2.621, 8.986], [-2.961, 3.077, 8.986], [-1.776, 0.57, 8.986], [-5.329, 1.709, 8.986], [-4.145, -0.798, 8.986], [-8.882, 2.849, 8.986], [-7.698, 0.342, 8.986], [-6.514, 4.216, 8.986], [-11.251, 1.482, 8.986], [-10.066, -1.026, 8.986], [-13.619, 0.114, 8.986], [-12.435, 3.988, 8.986], [0.0, 0.0, 7.052], [-15.396, 0.684, 7.052], [-14.211, -1.823, 7.052], [-2.369, 5.014, 7.052], [-1.184, 2.507, 7.052], [-4.737, 3.647, 7.052], [-3.553, 1.14, 7.052], [-8.29, -1.595, 7.052], [-7.106, 2.279, 7.052], [-5.921, -0.228, 7.052], [-10.659, 3.419, 7.052], [-9.474, 0.912, 7.052], [-13.027, 2.051, 7.052], [-11.843, -0.456, 7.052]]}}, {"contact_thickness": "6 planes", "contact_strains": [0.0422, -0.0413], "area_A2": 105.81, "weight": 0.5, "values": {"electron_barrier_eV": 1.115, "hole_barrier_eV": 0.626, "work_function_of_slab_underside_eV": 5.171, "vacuum_level_change_on_adding_sheet_eV": -0.078, "rigid_work_of_separation_J_per_m2": 1.838, "spacing_between_outer_planes_A": 2.144}, "largest_force_eV_per_A": 0.012, "structure_from_learned_potential": {"cell_A": [[0.0, 6.382, 0.0], [-16.58, -3.191, 0.0], [0.0, 0.0, 28.877]], "symbols": ["Pt", "Se", "Se", "Pt", "Se", "Se", "Pt", "Se", "Se", "Pt", "Se", "Se", "Pt", "Se", "Se", "Pt", "Se", "Se", "Pt", "Se", "Se", "Pt", "Se", "Se", "Pt", "Se", "Se", "Pd", "Pd", "Pd", "Pd", "Pd", "Pd", "Pd", "Pd", "Pd", "Pd", "Pd", "Pd", "Pd", "Pd", "Pd", "Pd", "Pd", "Pd", "Pd", "Pd", "Pd", "Pd", "Pd", "Pd", "Pd", "Pd", "Pd", "Pd", "Pd", "Pd", "Pd", "Pd", "Pd", "Pd", "Pd", "Pd", "Pd", "Pd", "Pd", "Pd", "Pd", "Pd", "Pd", "Pd", "Pd", "Pd", "Pd", "Pd", "Pd", "Pd", "Pd", "Pd", "Pd", "Pd", "Pd", "Pd", "Pd", "Pd", "Pd", "Pd", "Pd", "Pd", "Pd", "Pd", "Pd", "Pd", "Pd", "Pd", "Pd", "Pd", "Pd", "Pd", "Pd", "Pd", "Pd", "Pd", "Pd", "Pd", "Pd", "Pd", "Pd", "Pd", "Pd", "Pd"], "positions_A": [[-21.227, 3.142, 20.494], [-21.215, 5.249, 21.873], [-19.451, 4.21, 19.108], [-17.542, 3.1, 20.301], [-17.474, 5.233, 21.666], [-15.68, 4.16, 18.884], [-19.392, 6.309, 20.462], [-19.324, 8.451, 21.776], [-17.681, 7.324, 18.888], [-13.849, 3.103, 20.237], [-13.862, 5.241, 21.563], [-11.938, 4.186, 18.879], [-15.713, 6.304, 20.221], [-15.688, 8.408, 21.572], [-13.82, 7.381, 18.871], [-10.156, 3.155, 20.405], [-10.218, 5.268, 21.765], [-8.273, 4.232, 19.17], [-11.986, 6.307, 20.294], [-12.047, 8.445, 21.646], [-10.076, 7.399, 19.106], [-6.468, 3.131, 20.518], [-6.475, 5.273, 21.877], [-4.662, 4.182, 19.178], [-8.31, 6.337, 20.508], [-8.34, 8.475, 21.846], [-6.504, 7.378, 19.087], [-2.386, 5.018, 16.86], [-1.196, 2.503, 16.858], [-0.038, -0.013, 16.84], [-4.747, 3.655, 16.843], [-3.583, 1.145, 16.826], [-7.093, 2.278, 16.921], [-5.924, -0.225, 16.907], [-10.635, 3.415, 16.871], [-9.437, 0.908, 16.819], [-8.273, -1.599, 16.844], [-12.998, 2.074, 16.818], [-11.842, -0.452, 16.918], [-15.404, 0.683, 16.899], [-14.209, -1.826, 16.856], [-1.776, 0.57, 14.869], [-0.592, 4.444, 14.869], [-15.988, -1.254, 14.869], [-4.145, -0.798, 14.869], [-2.961, 3.077, 14.869], [-6.514, 4.216, 14.869], [-5.329, 1.709, 14.869], [-10.066, -1.026, 14.869], [-8.882, 2.849, 14.869], [-7.698, 0.342, 14.869], [-12.435, 3.988, 14.869], [-11.251, 1.482, 14.869], [-14.804, 2.621, 14.869], [-13.619, 0.114, 14.869], [-1.184, 2.507, 12.892], [0.0, 0.0, 12.892], [-15.396, 0.684, 12.892], [-3.553, 1.14, 12.892], [-2.369, 5.014, 12.892], [-5.921, -0.228, 12.892], [-4.737, 3.647, 12.892], [-9.474, 0.912, 12.892], [-8.29, -1.595, 12.892], [-7.106, 2.279, 12.892], [-11.843, -0.456, 12.892], [-10.659, 3.419, 12.892], [-14.211, -1.823, 12.892], [-13.027, 2.051, 12.892], [-0.592, 4.444, 10.918], [-15.988, -1.254, 10.918], [-14.804, 2.621, 10.918], [-2.961, 3.077, 10.918], [-1.776, 0.57, 10.918], [-5.329, 1.709, 10.918], [-4.145, -0.798, 10.918], [-8.882, 2.849, 10.918], [-7.698, 0.342, 10.918], [-6.514, 4.216, 10.918], [-11.251, 1.482, 10.918], [-10.066, -1.026, 10.918], [-13.619, 0.114, 10.918], [-12.435, 3.988, 10.918], [0.0, 0.0, 8.949], [-15.396, 0.684, 8.949], [-14.211, -1.823, 8.949], [-2.369, 5.014, 8.949], [-1.184, 2.507, 8.949], [-4.737, 3.647, 8.949], [-3.553, 1.14, 8.949], [-8.29, -1.595, 8.949], [-7.106, 2.279, 8.949], [-5.921, -0.228, 8.949], [-10.659, 3.419, 8.949], [-9.474, 0.912, 8.949], [-13.027, 2.051, 8.949], [-11.843, -0.456, 8.949], [-15.988, -1.254, 7.0], [-14.804, 2.621, 7.0], [-13.619, 0.114, 7.0], [-1.776, 0.57, 7.0], [-0.592, 4.444, 7.0], [-4.145, -0.798, 7.0], [-2.961, 3.077, 7.0], [-7.698, 0.342, 7.0], [-6.514, 4.216, 7.0], [-5.329, 1.709, 7.0], [-10.066, -1.026, 7.0], [-8.882, 2.849, 7.0], [-12.435, -2.393, 7.0], [-11.251, 1.482, 7.0]]}, "structure_after_dft": {"cell_A": [[0.0, 6.382, 0.0], [-16.58, -3.191, 0.0], [0.0, 0.0, 28.877]], "symbols": ["Pt", "Se", "Se", "Pt", "Se", "Se", "Pt", "Se", "Se", "Pt", "Se", "Se", "Pt", "Se", "Se", "Pt", "Se", "Se", "Pt", "Se", "Se", "Pt", "Se", "Se", "Pt", "Se", "Se", "Pd", "Pd", "Pd", "Pd", "Pd", "Pd", "Pd", "Pd", "Pd", "Pd", "Pd", "Pd", "Pd", "Pd", "Pd", "Pd", "Pd", "Pd", "Pd", "Pd", "Pd", "Pd", "Pd", "Pd", "Pd", "Pd", "Pd", "Pd", "Pd", "Pd", "Pd", "Pd", "Pd", "Pd", "Pd", "Pd", "Pd", "Pd", "Pd", "Pd", "Pd", "Pd", "Pd", "Pd", "Pd", "Pd", "Pd", "Pd", "Pd", "Pd", "Pd", "Pd", "Pd", "Pd", "Pd", "Pd", "Pd", "Pd", "Pd", "Pd", "Pd", "Pd", "Pd", "Pd", "Pd", "Pd", "Pd", "Pd", "Pd", "Pd", "Pd", "Pd", "Pd", "Pd", "Pd", "Pd", "Pd", "Pd", "Pd", "Pd", "Pd", "Pd", "Pd", "Pd"], "positions_A": [[-21.221, 3.154, 20.431], [-21.213, 5.263, 21.782], [-19.419, 4.209, 19.066], [-17.533, 3.11, 20.286], [-17.485, 5.245, 21.625], [-15.685, 4.175, 18.878], [-19.388, 6.321, 20.399], [-19.332, 8.456, 21.709], [-17.651, 7.34, 18.865], [-13.866, 3.11, 20.237], [-13.865, 5.247, 21.545], [-11.985, 4.187, 18.846], [-15.712, 6.313, 20.222], [-15.692, 8.416, 21.558], [-13.844, 7.39, 18.866], [-10.173, 3.152, 20.35], [-10.225, 5.268, 21.684], [-8.283, 4.219, 19.115], [-12.01, 6.31, 20.263], [-12.051, 8.448, 21.602], [-10.109, 7.4, 19.061], [-6.472, 3.142, 20.453], [-6.481, 5.29, 21.786], [-4.658, 4.203, 19.127], [-8.324, 6.337, 20.432], [-8.348, 8.474, 21.756], [-6.501, 7.388, 19.039], [-2.376, 5.025, 16.851], [-1.189, 2.516, 16.852], [-0.023, -0.005, 16.825], [-4.748, 3.642, 16.811], [-3.581, 1.153, 16.804], [-7.107, 2.274, 16.889], [-5.92, -0.227, 16.882], [-10.64, 3.4, 16.852], [-9.446, 0.889, 16.79], [-8.286, -1.588, 16.806], [-13.007, 2.071, 16.807], [-11.846, -0.457, 16.88], [-15.397, 0.681, 16.878], [-14.204, -1.831, 16.847], [-1.776, 0.57, 14.846], [-0.592, 4.444, 14.846], [-15.988, -1.254, 14.846], [-4.145, -0.798, 14.846], [-2.961, 3.077, 14.846], [-6.514, 4.216, 14.846], [-5.329, 1.709, 14.846], [-10.066, -1.026, 14.846], [-8.882, 2.849, 14.846], [-7.698, 0.342, 14.846], [-12.435, 3.988, 14.846], [-11.251, 1.482, 14.846], [-14.804, 2.621, 14.846], [-13.619, 0.114, 14.846], [-1.184, 2.507, 12.886], [0.0, 0.0, 12.886], [-15.396, 0.684, 12.886], [-3.553, 1.14, 12.886], [-2.369, 5.014, 12.886], [-5.921, -0.228, 12.886], [-4.737, 3.647, 12.886], [-9.474, 0.912, 12.886], [-8.29, -1.595, 12.886], [-7.106, 2.279, 12.886], [-11.843, -0.456, 12.886], [-10.659, 3.419, 12.886], [-14.211, -1.823, 12.886], [-13.027, 2.051, 12.886], [-0.592, 4.444, 10.937], [-15.988, -1.254, 10.937], [-14.804, 2.621, 10.937], [-2.961, 3.077, 10.937], [-1.776, 0.57, 10.937], [-5.329, 1.709, 10.937], [-4.145, -0.798, 10.937], [-8.882, 2.849, 10.937], [-7.698, 0.342, 10.937], [-6.514, 4.216, 10.937], [-11.251, 1.482, 10.937], [-10.066, -1.026, 10.937], [-13.619, 0.114, 10.937], [-12.435, 3.988, 10.937], [0.0, 0.0, 8.997], [-15.396, 0.684, 8.997], [-14.211, -1.823, 8.997], [-2.369, 5.014, 8.997], [-1.184, 2.507, 8.997], [-4.737, 3.647, 8.997], [-3.553, 1.14, 8.997], [-8.29, -1.595, 8.997], [-7.106, 2.279, 8.997], [-5.921, -0.228, 8.997], [-10.659, 3.419, 8.997], [-9.474, 0.912, 8.997], [-13.027, 2.051, 8.997], [-11.843, -0.456, 8.997], [-15.988, -1.254, 7.058], [-14.804, 2.621, 7.058], [-13.619, 0.114, 7.058], [-1.776, 0.57, 7.058], [-0.592, 4.444, 7.058], [-4.145, -0.798, 7.058], [-2.961, 3.077, 7.058], [-7.698, 0.342, 7.058], [-6.514, 4.216, 7.058], [-5.329, 1.709, 7.058], [-10.066, -1.026, 7.058], [-8.882, 2.849, 7.058], [-12.435, -2.393, 7.058], [-11.251, 1.482, 7.058]]}}], "notes_on_the_results": {"notes": ["the sheet is chemically bound, by over 1 J/m², so mixed states may lie in its gap, and the barriers only say where the free sheet's edges would lie"]}, "run_times": ["starting structure from the learned potential PET-MAD, 2 runs (97 to 111 atoms): 130 s each on 16 vCPUs (AMD EPYC).", "r²SCAN+rVV10 relaxation in our DFT code, 2 runs (97 to 111 atoms): 457 to 880 s each on 60 vCPUs (AMD EPYC).", "r²SCAN+rVV10 single point in our DFT code, 2 runs (97 to 111 atoms): 228 to 305 s each on 60 vCPUs (AMD EPYC).", "r²SCAN+rVV10 single points on the whole and its two parts in our DFT code, 2 runs (97 to 111 atoms): 133 to 197 s each on 60 vCPUs (AMD EPYC, Intel Xeon)."]}